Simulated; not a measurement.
{"formula": "KTaO3", "space_group": "Pm-3m", "property": "the gap, split-off energies, and Rashba and valley splittings of an insulator", "method": {"name": "a study of the band edges with spin–orbit coupling, starting from the crystal as relaxed in r²SCAN", "program": "dft", "settings": {"functional": "r2SCAN"}, "run_in": "r²SCAN with spin–orbit coupling", "as_run": ["The DFT code calculated the crystal again in r²SCAN with spin–orbit coupling, self-consistently and with no atom moved."], "in_general": "The DFT code finds the band edges self-consistently with spin–orbit coupling, on the ground state's structure. A Rashba or other linear coefficient is half the slope at which the spins' branches part, from where time reversal joins them. In r²SCAN, split-off energies lie typically 5% under the measurements in Carrier and Wei (arXiv:cond-mat/0403409). One giant Rashba splitting matches Sakano's photoemission (arXiv:1205.3005). The gaps are too narrow. The DFT code gives the levels and spins. Our own scripts take their differences and slopes, and take the crystal field out of a split-off energy by Hopfield's model."}, "notes": ["The DFT code calculated the crystal again in r²SCAN with spin–orbit coupling, self-consistently and with no atom moved.", "The crystal has an inversion, which with time reversal keeps every level twofold, so no band's spins are split."], "structure": {"cell": {"a": 3.99}, "sites": [["K", "1a", 0, 0, 0], ["Ta", "1b", 0.5, 0.5, 0.5], ["O", "3c", 0, 0.5, 0.5]], "relaxed_in": "r²SCAN", "starting_structure": "a measured one from the Crystallography Open Database"}, "values": {"band_gap_with_spin–orbit_coupling_in_r²SCAN_in_eV": 2.48, "split-off_energy_of_the_valence_edge_in_r²SCAN_in_eV": 0.018, "spin_splitting_at_the_valence_edge_in_r²SCAN_in_meV": 0, "linear_coefficient_of_the_valence_edge's_spin_splitting_in_r²SCAN_in_eV_Å": 0, "share_of_Rashba's_pattern_in_the_valence_edge's_spins_in_r²SCAN_in_%": 0, "share_of_the_valence_edge's_spins_on_one_axis_in_r²SCAN_in_%": null, "overall_share_of_the_valence_edge's_spins_on_one_axis_in_r²SCAN_in_%": null, "split-off_energy_of_the_conduction_edge_in_r²SCAN_in_eV": 0.436, "spin_splitting_at_the_conduction_edge_in_r²SCAN_in_meV": 0, "linear_coefficient_of_the_conduction_edge's_spin_splitting_in_r²SCAN_in_eV_Å": 0, "share_of_Rashba's_pattern_in_the_conduction_edge's_spins_in_r²SCAN_in_%": 0, "share_of_the_conduction_edge's_spins_on_one_axis_in_r²SCAN_in_%": null, "overall_share_of_the_conduction_edge's_spins_on_one_axis_in_r²SCAN_in_%": null, "valley_splitting_of_the_valence_edge_in_r²SCAN_in_meV": 0}, "notes_on_the_results": {"notes": ["Band gap with the coupling: 2.48 eV, indirect, from R to Γ, against 2.62 eV without it.", "Without the coupling, the valence edge at R is a threefold level. With it, the edge there is fourfold, counting spins, and a twofold level lies 18 meV lower, which is the split-off energy.", "Without the coupling, the conduction edge at Γ is a threefold level. With it, the edge there is fourfold, counting spins, and a twofold level lies 436 meV higher, which is the split-off energy."]}, "run_times": {"this_calculation": ["r²SCAN+SOC single point with band energies (5 atoms, 128 k-points, with a search for the band edges over many further k-points): 15 s on 4 vCPUs (Intel Xeon)."]}}